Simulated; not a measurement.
{"formula": "LaPdSn2", "space_group": "Cmcm", "property": "Raman spectrum", "method": {"name": "harmonic modes at Γ, from force constants by perturbation theory in r²SCAN", "program": "The DFT code, with our own scripts for the modes and their symmetries", "known_error": "In our tests on 8 metals, half of 23 measured Raman lines were met within 2.1%, but three were 13 to 15% off."}, "notes": ["The lines' areas aren't calculated.", "A negative frequency is an imaginary one.", "The k-points can move a metal's low modes far: in our tests a denser mesh raised one by half in one metal, and made a large imaginary one real in another.", "Wavevectors q are in the reciprocal axes of the conventional cell.", "The values leave out spin–orbit coupling."], "caution": "Some of these results are doubtful; see the notes after them.", "structure": {"cell": {"a": 4.55, "b": 19.174, "c": 4.653}, "sites": [["La", "4c", 0, 0.1086, 0.25], ["Pd", "4c", 0, 0.3229, 0.25], ["Sn", "4c", 0, 0.4583, 0.25], ["Sn", "4c", 0, 0.7484, 0.25]], "relaxed_in": "r²SCAN", "starting_structure": "a calculated one from the Materials Project"}, "values": {"lines_allowed_by_symmetry": 12, "strongest_line_cm-1": null, "strongest_line_percent_of_area": null, "strongest_line_efficiency_1e-9_per_cm_per_sr": null, "total_efficiency_1e-9_per_cm_per_sr": null, "lines": [{"frequency_cm-1": -12, "symmetry": "B1g", "kinetic_energy_and_motion": "Sn 85%"}, {"frequency_cm-1": 59, "symmetry": "B3g", "kinetic_energy_and_motion": "Pd 65%, Sn 34%"}, {"frequency_cm-1": 69, "symmetry": "B1g", "kinetic_energy_and_motion": "Pd 65%, Sn 34%"}, {"frequency_cm-1": 77, "symmetry": "B3g", "kinetic_energy_and_motion": "La 96%"}, {"frequency_cm-1": 82, "symmetry": "Ag", "kinetic_energy_and_motion": "La 99%"}, {"frequency_cm-1": 93, "symmetry": "B1g", "kinetic_energy_and_motion": "La 86%"}, {"frequency_cm-1": 116, "symmetry": "Ag", "kinetic_energy_and_motion": "Sn 71%, Pd 28%"}, {"frequency_cm-1": 122, "symmetry": "Ag", "kinetic_energy_and_motion": "Sn 67%, Pd 33%"}, {"frequency_cm-1": 172, "symmetry": "B3g", "kinetic_energy_and_motion": "Sn 97%"}, {"frequency_cm-1": 185, "symmetry": "B3g", "kinetic_energy_and_motion": "Sn 66%, Pd 33%"}, {"frequency_cm-1": 187, "symmetry": "B1g", "kinetic_energy_and_motion": "Sn 67%, Pd 32%"}, {"frequency_cm-1": 207, "symmetry": "Ag", "kinetic_energy_and_motion": "Sn 61%, Pd 39%"}], "optical_modes_by_where_symmetry_allows_them": {"Raman": "4Ag + 4B1g + 4B3g", "infrared": "3B1u + 3B2u + 3B3u"}}, "ground_state": {"method": "r²SCAN", "program": "dft", "energy_above_hull_meV_per_atom": 0, "magnetic_order": "none"}, "notes_on_the_results": {"notes": ["In r²SCAN the crystal has no gap, so any laser would be in resonance.", "The lowest frequency is too near zero to tell whether the crystal would distort, since for such a vibration a real one under 20 cm⁻¹ can't be told from an imaginary one.", "Its harmonic spectrum, by frozen waves, has a mode of 14i cm⁻¹ at q = (0, 1/2, 0), so the crystal may distort at 0 K, and all of this is for the undistorted structure."]}, "run_times": {"this_property": ["r²SCAN DFPT Γ-point phonons with their ground state (8 atoms, 540 k-points): 29 min on 16 vCPUs (Intel Xeon)."]}}